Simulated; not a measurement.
{"formula": "SrLa4Y3Se8", "space_group": "R-3m", "property": "electric field gradients and quadrupole couplings", "method": {"name": "r²SCAN+rVV10", "program": "dft", "known_error": "In our tests on 74 crystals, 83 quadrupole couplings of various elements lay typically 10% from the measured ones, and within 25% four times in five, though small ones can be far off."}, "notes": ["The gradients are for atoms at rest. Vzz is the tensor's principal value of largest size. A coupling is the size of eQVzz/h, for the isotope's tabulated quadrupole moment Q (Stone, IAEA, INDC(NDS)-0833, 2021). A site's number counts its element's sites in the structure's order."], "caution": "Some of these results are doubtful; see the notes after them.", "values": {"sites": {"Sr": {"Vzz_1e21_V_per_m2": 0.58, "asymmetry": 0.0, "isotope": "87Sr", "quadrupole_coupling_size_MHz": 4.25, "highest_NQR_line_MHz": 0.709}, "La1": {"Vzz_1e21_V_per_m2": -2.24, "asymmetry": 0.0, "Vzz_axis": "along c", "isotope": "139La", "quadrupole_coupling_size_MHz": 11.2, "highest_NQR_line_MHz": 2.39}, "La2": {"Vzz_1e21_V_per_m2": -1.13, "asymmetry": 0.55, "Vzz_axis": "at 41° to its shortest bond (to Se)", "isotope": "139La", "quadrupole_coupling_size_MHz": 5.65, "highest_NQR_line_MHz": 1.17}, "Y": {"Vzz_1e21_V_per_m2": null}, "Se1": {"Vzz_1e21_V_per_m2": -0.41, "asymmetry": 0.0}, "Se2": {"Vzz_1e21_V_per_m2": -3.88, "asymmetry": 0.09}}}, "structure": {"cell": {"a": 8.393, "c": 20.836}, "sites": [["Sr", "3a", 0, 0, 0], ["La", "3b", 0, 0, 0.5], ["La", "9d", 0.5, 0, 0.5], ["Y", "9e", 0.5, 0, 0], ["Se", "6c", 0, 0, 0.2564], ["Se", "18h", 0.1626, 0.8374, 0.5881]], "relaxed_in": "r²SCAN+rVV10", "starting_structure": "a calculated one from the Alexandria database"}, "ground_state": {"method": "r²SCAN+rVV10", "program": "dft", "energy_above_hull_meV_per_atom": 26, "magnetic_order": "none"}, "notes_on_the_results": {"notes": ["In 10²¹ V/m², Vzz comes out as +0.36 (asymmetry 0.20) at Y. That isn't given as a value, since it changes much with the k-points.", "At La2, a coarser mesh of k-points changes the gradient by 13%.", "At Sr, Se1 and Se2, a coarser mesh of k-points may change the gradient by up to a quarter, or by 0.04 × 10²¹ V/m² where it is small."]}, "run_times": {"this_property": ["r²SCAN+rVV10 single point with electric field gradients, 2 runs (16 atoms): 12 s (448 k-points) and 26 s (6×6×6 k-mesh) on 16 vCPUs."]}}